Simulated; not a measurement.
{"formula": "Cr2MoSiO6", "space_group": "P1", "property": "phonon spectrum", "method": {"name": "harmonic phonons by finite displacements in r²SCAN+U", "program": "Our DFT code for the forces and phonopy 4.13 for the interpolation, with our own scripts for the force constants and sums", "known_error": "In our tests of r²SCAN on magnetic insulators, mostly with a U, the highest optical frequency at Γ, without any longitudinal shift, was typically 1% from the measured one and at worst 35% (17 crystals), and the entropy, which lacks the spins' part, up to 22% too low (4)."}, "notes": ["The force constants are from frozen waves at 8 distinct wavevectors, on a superlattice that is at least 9 Å across.", "The LO–TO splitting is from Born charges and ε∞ found by perturbation theory in our DFT code with PBEsol+U, on the crystal as relaxed in PBEsol+U, with a U of 2.8 eV on Cr and 4.38 eV on Mo, so the longitudinal modes and the highest frequency are less sure than the rest.", "The optical frequencies at Γ are without the shift of the longitudinal modes.", "On a superlattice under 10 Å across the displacements may be off by 5% or more, since it has few of the long waves on which they rest.", "The sums over the modes are given whether or not the crystal survives to each temperature, and leave out anharmonicity, thermal expansion and the spins' part.", "The forces are those of its calculated ferrimagnetic order at 0 K.", "An instability between the calculated wavevectors could be missed, as could a weak one to a uniform strain.", "The Debye temperature is that of a Debye spectrum with the same mean frequency, and can lie far from the usual one, which rests on the sound waves.", "The dispersion's lines are in the reciprocal axes of the conventional cell, and run from Γ up to the wave that doubles the primitive cell. A point with * is interpolated, which is least sure for the lowest branches, and can make a real mode imaginary. At ζ = 0 the longitudinal modes have their shift for that direction. On a superlattice under 10 Å across, a low mode with * can be off by half or more, as one was in our test of HfVGe.", "Wavevectors q are in the reciprocal axes of the conventional cell.", "The remaining notes are on the crystal's structure and ground state.", "In r²SCAN+U, our DFT code puts Mo₂O₃, of which our lists have no measured sample, 0.2 eV per Mo below a mixture of Mo and MoO₂, with the metal at its fitted energy. VASP, whose U acts on other orbitals, puts it 0.1 eV above. So the energy of a reaction in which trivalent Mo changes its valence is unsure by a few tenths of an eV per Mo, which can bear on the energy above the hull.", "The gap in r²SCAN+U may be too narrow, but a U on Mo or W can also open a gap in a crystal that is really a metal.", "r²SCAN+U can choose the wrong magnetic order, or give one to a crystal that really has none."], "caution": "The crystal's structure or ground state is in some doubt; see the notes after the results.", "structure": {"cell": {"a": 4.957, "b": 4.966, "c": 5.391, "alpha": 64.11, "beta": 89.34, "gamma": 60.05}, "sites": [["Cr", "1a", 0, 0, 0], ["Cr", "1a", 0.492, 0.0294, 0.4666], ["Mo", "1a", 0.304, 0.4153, 0.8899], ["Si", "1a", 0.8036, 0.4056, 0.405], ["O", "1a", 0.0672, 0.2371, 0.2099], ["O", "1a", 0.1672, 0.2411, 0.6547], ["O", "1a", 0.4711, 0.4822, 0.2122], ["O", "1a", 0.5798, 0.5532, 0.6322], ["O", "1a", 0.7133, 0.853, 0.2055], ["O", "1a", 0.8853, 0.9466, 0.6627]], "relaxed_in": "r²SCAN+U (U = 1 eV on Cr and 2.7 eV on Mo)", "starting_structure": "a calculated one from the Alexandria database"}, "values": {"has_imaginary_modes": false, "highest_frequency_cm-1": 788, "optical_frequencies_at_gamma_cm-1": [200, 219, 229, 246, 273, 280, 293, 309, 344, 398, 405, 425, 429, 462, 471, 486, 507, 521, 552, 575, 584, 600, 605, 630, 676, 692, 763], "highest_longitudinal_frequency_at_gamma_cm-1": 788, "frequencies_at_zone_boundary_cm-1": {"q = (1/2, 0, 0)": [121, 151, 163, 173, 194, 211, 256, 268, 289, 305, 319, 347, 358, 394, 410, 434, 449, 467, 475, 506, 542, 554, 570, 590, 596, 636, 687, 707, 721, 769], "q = (1/2, 1/2, 0)": [121, 141, 158, 186, 206, 225, 226, 262, 284, 299, 333, 350, 361, 386, 400, 436, 455, 463, 489, 496, 549, 558, 565, 587, 612, 618, 675, 707, 743, 777], "q = (0, 0, 1/2)": [128, 147, 152, 166, 193, 227, 248, 251, 254, 298, 331, 362, 391, 402, 414, 428, 463, 473, 475, 495, 521, 551, 578, 594, 615, 632, 672, 692, 752, 780], "q = (0, 1/2, 0)": [129, 159, 162, 185, 207, 220, 228, 249, 280, 301, 318, 339, 386, 392, 405, 427, 439, 477, 478, 523, 553, 568, 580, 593, 616, 634, 656, 685, 713, 763], "q = (1/2, 0, 1/2)": [137, 150, 166, 183, 200, 214, 224, 262, 280, 310, 328, 335, 367, 391, 416, 426, 442, 470, 487, 526, 541, 574, 581, 599, 612, 635, 641, 679, 728, 761], "q = (1/2, 1/2, 1/2)": [138, 146, 170, 191, 199, 207, 218, 253, 282, 301, 339, 356, 365, 386, 419, 426, 458, 467, 482, 514, 546, 565, 569, 582, 615, 633, 662, 700, 720, 765], "q = (0, 1/2, 1/2)": [147, 150, 170, 178, 197, 218, 251, 260, 288, 292, 301, 357, 369, 385, 411, 428, 455, 471, 476, 492, 538, 558, 577, 585, 613, 629, 676, 717, 731, 765]}, "dispersion_cm-1": {"(ζ, 0, 0)": {"ζ = 0": [0, 0, 0, 201, 219, 230, 250, 274, 282, 293, 309, 349, 398, 410, 429, 430, 465, 471, 492, 516, 529, 566, 576, 585, 604, 629, 668, 689, 727, 773], "ζ = 1/4*": [74, 91, 148, 188, 208, 216, 241, 264, 276, 306, 314, 353, 391, 403, 415, 435, 454, 468, 485, 507, 534, 560, 575, 587, 599, 633, 679, 697, 724, 771], "ζ = 1/2": [121, 151, 163, 173, 194, 211, 256, 268, 289, 305, 319, 347, 358, 394, 410, 434, 449, 467, 475, 506, 542, 554, 570, 590, 596, 636, 687, 707, 721, 769]}, "(0, ζ, 0)": {"ζ = 0": [0, 0, 0, 201, 219, 232, 250, 273, 283, 295, 309, 354, 400, 405, 429, 431, 471, 481, 487, 513, 552, 569, 579, 597, 602, 625, 669, 679, 715, 763], "ζ = 1/4*": [83, 94, 156, 188, 211, 220, 240, 253, 286, 297, 305, 351, 387, 400, 422, 429, 454, 474, 483, 511, 559, 571, 576, 596, 613, 624, 666, 684, 713, 766], "ζ = 1/2": [129, 159, 162, 185, 207, 220, 228, 249, 280, 301, 318, 339, 386, 392, 405, 427, 439, 477, 478, 523, 553, 568, 580, 593, 616, 634, 656, 685, 713, 763]}, "(0, 0, ζ)": {"ζ = 0": [0, 0, 0, 201, 219, 229, 248, 273, 282, 294, 312, 363, 399, 407, 428, 434, 465, 474, 487, 510, 525, 553, 584, 599, 605, 630, 669, 679, 744, 770], "ζ = 1/4*": [73, 82, 138, 193, 208, 214, 231, 252, 281, 311, 326, 361, 389, 407, 420, 433, 463, 473, 483, 500, 523, 551, 580, 601, 610, 632, 662, 691, 748, 776], "ζ = 1/2": [128, 147, 152, 166, 193, 227, 248, 251, 254, 298, 331, 362, 391, 402, 414, 428, 463, 473, 475, 495, 521, 551, 578, 594, 615, 632, 672, 692, 752, 780]}}, "density_of_states": {"bin_width_cm-1": 40, "percent_of_modes": [0, 1, 2, 5, 8, 8, 6, 6, 5, 6, 7, 8, 5, 5, 8, 6, 4, 4, 3, 3]}, "mean_frequency_cm-1": 422, "mean_frequency_by_element_cm-1": {"Cr": 278, "Mo": 222, "Si": 468, "O": 495}, "debye_temperature_of_the_mean_frequency_K": 809, "widest_gap_cm-1": 0, "zero_point_energy_meV_per_atom": 78.5, "vibrational_free_energy_meV_per_atom": {"50 K": 78, "100 K": 78, "200 K": 72, "298 K": 61, "600 K": -9, "1000 K": -155}, "vibrational_entropy_J_per_K_mol_atoms": {"50 K": 0.4, "100 K": 2.4, "200 K": 8.4, "298 K": 14.5, "600 K": 28.9, "1000 K": 40.8}, "isochoric_heat_capacity_J_per_K_mol_atoms": {"50 K": 1.2, "100 K": 5.1, "200 K": 12.9, "298 K": 17.6, "600 K": 22.6, "1000 K": 24.1}, "isochoric_specific_heat_at_298_K_J_per_g_K": 0.543, "mean_on_site_force_constant_N_per_m": {"Cr": 289, "Mo": 342, "Si": 404, "O": 256}, "rms_displacement_along_one_axis_at_298_K_Å": {"Cr": 0.061, "Mo": 0.053, "Si": 0.056, "O": 0.067}, "rms_displacement_along_one_axis_at_0_K_Å": {"Cr": 0.038, "Mo": 0.031, "Si": 0.04, "O": 0.05}, "rms_displacement_by_axis_at_298_K_Å": {"Cr": {"a": 0.059, "b": 0.06, "c": 0.06}, "Mo": {"a": 0.052, "b": 0.052, "c": 0.052}, "Si": {"a": 0.055, "b": 0.057, "c": 0.055}, "O": {"a": 0.065, "b": 0.065, "c": 0.068}}}, "ground_state": {"method": "r²SCAN+U", "program": "our DFT code", "energy_above_hull_meV_per_atom": 175, "magnetic_order": "ferrimagnetic"}, "notes_on_the_results": {"notes": ["The zone's boundary is listed only where a wave doubles the cell. The softest mode there has 33% of its kinetic energy on Cr, 33% on O and 32% on Mo, and moves the atoms mostly along c.", "The spectrum has no gap wider than 6 cm⁻¹.", "The remaining notes are on the crystal's structure and ground state.", "The lowest calculated mixture of competing phases rests on the fitted energy of Mo, with which that metal's compounds are usually off by 0.1 eV for each of its atoms, and seldom by over 0.3. Alloys and other metal-rich compounds of Mo are left out in r²SCAN+U, and one of them might lower the mixture."]}, "run_times": {"this_property": ["Our DFT code, r²SCAN+U single point, 280 runs (spin-polarised): from 18 s (10 atoms, 640 k-points) to 4.5 min (20 atoms, 320 k-points) on 16 vCPUs, summing to 6.5 h.", "Our DFT code, PBEsol+U single point, 4 runs (10 atoms, spin-polarised): from 11 s (60 k-points, light settings) to 18 s (80 k-points) on 4 vCPUs (Intel Xeon), summing to 57 s.", "Our DFT code, PBEsol+U single point (10 atoms, 480 k-points, spin-polarised): 25 s on 16 vCPUs (Intel Xeon).", "Our DFT code, PBEsol+U search for the lowest filling of the orbitals, 2 runs (10 atoms, 3×3×3 k-mesh, spin-polarised, light settings): 9 to 20 s each on 4 vCPUs (Intel Xeon).", "Our DFT code, PBEsol+U relaxation, 2 runs (10 atoms, spin-polarised): 12 s (448 k-points, 2 steps) and 30 s (210 k-points, 10 steps) on 16 vCPUs.", "Our DFT code, PBEsol+U single point with band energies, 3 runs (10 atoms, 448 k-points, spin-polarised): from 18 s (bands at 30 k-points) to 21 s (bands at 657 k-points) on 16 vCPUs, summing to 59 s.", "Our DFT code, PBEsol+U DFPT permittivity and Born charges with their ground state (10 atoms, 294 k-points, further k-points of its own for the field's response, spin-polarised): 65 s on 16 vCPUs (Intel Xeon).", "phonopy, phonon spectrum and thermal properties from given force constants (10 atoms): 7 s on 4 vCPUs (AMD EPYC).", "phonopy, phonon density of states from given force constants (10 atoms): 8 s on 4 vCPUs (AMD EPYC).", "phonopy, phonon dispersion from given force constants (10 atoms): 5 s on 4 vCPUs (AMD EPYC).", "Together these used 105 vCPU-hours."]}}